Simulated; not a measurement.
{"formula": "Sr2Mg4Sn3Bi", "space_group": "P-4m2", "property": "optical response and colour of a metal", "method": {"name": "r²SCAN", "program": "dft", "known_error": "In our tests on 21 metals, its reflectance near 633 nm missed the measured one by 4 percentage points in the median, but by 19 to 28 in copper, TiN and AuAl₂, and in an earlier test by 38 in VN."}, "notes": ["The spectrum is that of independent particles, without local fields or spin–orbit coupling. The free electrons' damping isn't calculated, but taken as 0.1 eV. The transitions between bands are smeared by 0.1 eV, and their lifetimes, which would smooth peaks and dips, are left out.", "A reflectance is a flat surface's at normal incidence, and the colour is that of its mirror reflection in daylight. They and ε are means over polarisations. The film is free-standing and has that mean ε, and the sunlight is AM1.5G. The sphere is far smaller than the wavelength, and a value for a range is a mean over photon energy.", "The lowest plasmon is taken as the first energy at which ε₁ rises through zero with an ε₂ under 2, or under 5 if that zero is sharp. The strongest peak of energy loss can lie far higher. Over 8 eV ε₁ often grazes zero, so the plasmon can be many eV wide, and another zero could have counted. Its energy hasn't been tested against measurement."], "values": {"unscreened_plasma_energy_of_free_electrons_eV": 4.19, "least_unscreened_plasma_energy_over_polarisations_eV": 0.28, "polarisation_of_plasmon_and_onset": "across c", "lowest_plasmon_eV": 11.47, "interband_onset_eV": null, "reflectance_percent": {"450 nm": 59, "550 nm": 52, "633 nm": 44, "650 nm": 44}, "permittivity_at_633_nm": {"ε1": 16, "ε2": 16}, "interband_ε2": {"0.5 eV": 10, "0.75 eV": 7.9, "1 eV": 4.4, "1.25 eV": 4.2, "1.5 eV": 7.2, "2 eV": 17, "3 eV": 20, "5 eV": 4.8}, "colour_CIELAB": {"L*": 76, "a*": -3, "b*": -8, "C*": 8}, "sunlight_absorbed_by_an_opaque_piece_percent": 48, "daylight_through_a_10_nm_film_percent": 18, "width_of_hyperbolic_range_eV": 0.85, "absorption_of_a_small_sphere_in_water_um2_per_um3": {"400 to 700 nm": 9.4, "700 to 1350 nm": 7.6}, "mean_interband_ε2_from_800_to_2500_nm": 6.6}, "structure": {"cell": {"a": 4.905, "c": 11.948}, "sites": [["Sr", "2g", 0, 0.5, 0.2508], ["Mg", "1a", 0, 0, 0], ["Mg", "1b", 0.5, 0.5, 0], ["Mg", "2g", 0, 0.5, 0.6349], ["Sn", "1c", 0.5, 0.5, 0.5], ["Sn", "2g", 0, 0.5, 0.8642], ["Bi", "1d", 0, 0, 0.5]], "relaxed_in": "r²SCAN", "starting_structure": "a calculated one from the Alexandria database"}, "ground_state": {"method": "r²SCAN", "program": "dft", "energy_above_hull_meV_per_atom": 75, "magnetic_order": "none"}, "notes_on_the_results": {"notes": ["The free electrons' plasma energy is 4.19 eV (5.1 across c and 0.3 along c). The plasmon is given for light polarised across c, where the crystal conducts best. That polarisation's ε₁ first rises through zero at 1.31 eV, but with an ε₂ of 5.7 that is too damped to count as a plasmon. The lowest zero that is sharp, or has little loss, is the plasmon at 11.47 eV.", "Up to 8 eV, the mean ε₂ of the transitions between bands has local peaks of 12 at 0.6 eV and 28 at 2.6 eV. For light polarised across c, the ε₂ of the transitions between bands is already over 1 at 0.3 eV, the lowest energy that is looked at, so no onset is given. A clear window, in which it stays under 1 just above the plasmon, is looked for only where the plasmon lies under 5 eV.", "At 633 nm, by axis, ε is 10 + 11i across c and 28 + 26i along c. Depending on the polarisation, it reflects 39% across c and 55% along c, a contrast of 16 points.", "Between 0.5 and 5 eV, a small sphere of it in water absorbs with its most prominent peak at 1.23 eV, where its cross-section for each volume is 15 μm² per μm³ and ε is −3.0 + 5.7i for the polarisation that absorbs most. By 5 eV that cross-section has risen further, to 100. The sphere's plasmon needs ε₁ near −3.5 and a small ε₂.", "From 0.3 eV, the lowest energy that is looked at, to 1.15 eV the crystal is hyperbolic: ε₁ is negative for one polarisation and positive for another, and in both larger in size than ε₂. The loss matters least at 0.40 eV, where ε is −134 + 46i across c and 21 + 2.4i along c. Its upper end is set by the negative ε₁, and just beyond it ε is −5.9 + 6.0i across c."]}, "run_times": {"this_property": ["r²SCAN single point with independent-particle optics (10 atoms, 200 k-points, 149 bands, k·p interpolation between the k-points): 2.7 min on 4 vCPUs (AMD EPYC)."]}}